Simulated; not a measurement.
{"formula": "Ag2AuSbS4", "space_group": "Pmn2_1", "property": "effective masses", "method": {"name": "r²SCAN without spin–orbit coupling or phonons, as the bare bands' conductivity masses, averaged over each edge's carriers at 300 K", "program": "The DFT code and BoltzTraP2 26.3.1"}, "notes": ["A carrier's mass is the harmonic mean over directions.", "The distance to the next band is the least at one k-point, among the states within 0.1 eV of the edge.", "Coordinates of k are in the reciprocal axes of the conventional cell.", "The remaining notes are on the crystal's structure and ground state.", "r²SCAN puts Cu's and Ag's filled d levels too high, so such a compound's gap is typically 0.6 to 1.1 eV too narrow, and can close."], "caution": "Some of these results are doubtful; see the notes after them.", "structure": {"cell": {"a": 7.92, "b": 7.281, "c": 6.639}, "sites": [["Ag", "4b", 0.2748, 0.2136, 0], ["Au", "2a", 0, 0.794, -0.0907], ["Sb", "2a", 0, 0.3299, 0.5019], ["S", "2a", 0, 0.3578, 0.8514], ["S", "2a", 0, 0.6056, 0.3158], ["S", "4b", 0.2189, 0.13, 0.3688]], "relaxed_in": "r²SCAN", "starting_structure": "a calculated one from the Alexandria database"}, "values": {"electron_mass_mₑ": 0.32, "electron_masses_by_direction_mₑ": {"along a": 0.17, "along b": 0.45, "along c": 0.7}, "electron_density_of_states_mass_mₑ": 0.36, "effective_density_of_conduction_states_at_300_K_per_cm3": 5.4e+18, "conduction_bottom_at": "Γ", "distance_to_the_next_conduction_band_eV": 0.16, "hole_mass_mₑ": 1.2, "hole_masses_by_direction_mₑ": {"along a": 0.54, "along c": 1.6, "along b": 14}, "hole_density_of_states_mass_mₑ": 3.1, "effective_density_of_valence_states_at_300_K_per_cm3": 1.3e+20, "valence_top_at": "near k = (0, 0.49, 0.41)", "distance_to_the_next_valence_band_eV": 0.0}, "ground_state": {"method": "r²SCAN", "program": "dft", "energy_above_hull_meV_per_atom": 85, "magnetic_order": "none"}, "notes_on_the_results": {"notes": ["The gap of these bands, 0.85 eV, is well under HSE06's with spin–orbit coupling, 1.49, so a light band's mass is probably too light.", "The remaining notes are on the crystal's structure and ground state.", "The crystal's relaxation moved far from the starting structure."], "on_the_method": {"known_error": "These bands' gap is far from HSE06's, which our tests don't cover, and a light band's mass can then be off by a factor of two or more."}}, "run_times": {"this_property": ["r²SCAN single point with band energies, 6 runs (16 atoms, 72 k-points): from 17 s (bands at 36 k-points) to 53 s (bands at 320 k-points) on 16 vCPUs (AMD EPYC), summing to 3.4 min.", "r²SCAN single point with band energies (16 atoms, 72 k-points, bands at 1 k-point): 20 s on 4 vCPUs (AMD EPYC).", "BoltzTraP2, band interpolation and Boltzmann transport (16 atoms, 5 bands, 536 irreducible k-points): 10 s on 4 vCPUs (Intel Xeon).", "Together these used 57 vCPU-minutes."]}}